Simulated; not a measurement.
{"formula": "BiGe2Te4", "space_group": "Cmcm", "property": "relaxed structure and formation energy", "method": {"name": "r²SCAN+rVV10", "program": "dft", "known_error": "On compounds with a large volume per atom in our tests, it missed measured formation enthalpies by 0.06 eV per atom and volumes by 1.7% on average. Its competing phases and elements may have used any of our builds. Put on one zero, their energies agreed within 0.13 meV per atom in nine of ten, but about one magnetic run in fifty ended in another state."}, "notes": ["The values with spin–orbit coupling rest on a further run, with no atom moved. All the others leave it out. In our tests on four compounds of Pb, formation energies lay 0.12 eV per atom below measured enthalpies on average without the coupling, and 0.03 below with it.", "The hull is built from a list of measured and predicted phases of these elements, in the same method. Most of those were relaxed by a learned potential and then loosely by DFT, which in a few left the potential's cell as it was.", "Without spin–orbit coupling, which lowers free atoms of Tl, Pb, Bi and Po, the cohesive energy is too high.", "The states at the Fermi level are averaged over about 0.1 eV.", "A label such as Te1 counts that element's sites, in the structure's order.", "The formation energy is relative to rhombohedral Bi, diamond Ge and trigonal Te.", "Our list of phases has no other structure of this formula, so none was compared."], "structure": {"cell": {"a": 4.198, "b": 13.647, "c": 14.149}, "sites": [["Bi", "4c", 0, 0.0887, 0.25], ["Ge", "8f", 0, 0.3608, 0.0547], ["Te", "4a", 0, 0, 0], ["Te", "4c", 0, 0.4326, 0.25], ["Te", "8f", 0, 0.2699, 0.6224]], "relaxed_in": "r²SCAN+rVV10", "before_relaxation": {"source": "a calculated one from the Alexandria database", "space_group": "Cmcm", "cell": {"a": 4.297, "b": 13.949, "c": 13.914}, "sites": [["Bi", "4c", 0, 0.0867, 0.25], ["Ge", "8f", 0, 0.3614, 0.0551], ["Te", "4a", 0, 0, 0], ["Te", "4c", 0, 0.4319, 0.25], ["Te", "8f", 0, 0.2715, 0.6285]]}}, "values": {"formation_energy_eV_per_atom": -0.028, "energy_above_hull_meV_per_atom": 127, "cohesive_energy_eV_per_atom": 2.98, "band_gap_eV": 0.0, "states_at_fermi_level_per_eV_per_atom": 0.56, "unenhanced_sommerfeld_coefficient_mJ_per_K2_per_mol_of_atoms": 1.33, "density_g_per_cm3": 7.09, "volume_Å3_per_atom": 28.95, "magnetic_order": "none", "formation_energy_with_spin_orbit_eV_per_atom": -0.008, "band_gap_with_spin_orbit_eV": 0.0, "states_at_fermi_level_with_spin_orbit_per_eV_per_atom": 0.61, "dimensions_of_bonding": 3, "is_polar": false, "nearest_neighbours_Å": {"Ge–Te": 2.8, "Bi–Te": 2.99}, "neighbours": {"Bi": "8 Te (2 at 2.99, 4 at 3.37 and 2 at 3.74 Å, the nearest two 89° apart)", "Ge": "6 Te (1 at 2.80, 2 at 2.92 and 3 at 2.93 Å) [GeTe₆ octahedron, angles 84 to 93°]", "Te1": "4 Ge at 2.93 Å and 2 Bi at 3.74 Å", "Te2": "2 Ge at 2.93 Å and 2 Bi at 2.99 Å", "Te3": "3 Ge (1 at 2.80 and 2 at 2.92 Å) and 2 Bi at 3.37 Å"}, "shortest_distances_of_other_pairs_Å": {"Ge–Ge": 3.99}, "lowest_mixture_of_other_formulas": [{"formula": "BiGeTe3", "space_group": "P-31m", "share_of_atoms": 0.714, "formation_energy_eV_per_atom": -0.189, "structure_is_by_analogy": true}, {"formula": "GeTe", "space_group": "R-3m", "share_of_atoms": 0.286, "formation_energy_eV_per_atom": -0.069, "structure_is_from": "Alexandria"}], "energy_above_that_mixture_meV_per_atom": 127}, "notes_on_the_results": {"notes": ["DFT reaches this structure both by itself and after a learned potential has taken the relaxation's first steps. No distortion of lower symmetry was looked for, except any that an order of spins or orbitals brings, so the crystal may be unstable against one.", "Through its 8 Te, Bi shares faces with 2 Bi, edges with 10 Ge, and corners with 2 Bi and 4 Ge. Through its 6 Te, Ge shares edges with 5 Bi and 5 Ge, and corners with 2 Bi and 3 Ge (Ge–Te–Ge 141 to 180°).", "No moments survive from a start with parallel spins."]}, "run_times": {"relaxation_and_ground_state": ["The learned potential PET-MAD, first guess at the structure, which DFT may not use (14 atoms): 13 s on 4 vCPUs (AMD EPYC).", "r²SCAN+rVV10 single point, 5 runs (14 atoms): from 8 s (80 k-points, light settings) to 47 s (24 k-points, spin-polarised) on 4 vCPUs, summing to 2.4 min.", "r²SCAN+rVV10 relaxation (14 atoms, 96 k-points, 11 steps): 7 s on one H100 GPU.", "r²SCAN+rVV10 relaxation, 2 runs (14 atoms): 29 s (48 k-points, 5 steps) and 81 s (240 k-points, 6 steps) on 4 vCPUs.", "r²SCAN+rVV10 single point with band energies (14 atoms, 180 k-points, bands at 130 k-points): 51 s on 4 vCPUs (AMD EPYC 9R45).", "r²SCAN+rVV10 single point with density of states (14 atoms, 54 k-points, 432-point k-mesh for the density of states): 18 s on 16 vCPUs (Intel Xeon).", "r²SCAN+rVV10+SOC single point with density of states (14 atoms, 54 k-points, 432-point k-mesh for the density of states): 56 s on 16 vCPUs (Intel Xeon).", "Together these used 41 vCPU-minutes and 7 s of an H100."]}}